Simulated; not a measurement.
{"material": "amorphous SiO₂/largely crystalline HfO₂ with an oxide layer of 50% Po and 50% Ti", "family": "dipole layers between amorphous silica and largely crystalline hafnia", "design": {"dopant": "Po", "codopant": "Ti", "share": 50}, "added_cations_1e14_per_cm2": {"Po": 3.63, "Ti": 3.63}, "method": "Learned potentials made this structure. NEP89 quenched the two films, and PET-MAD relaxed them, and then, with every mass set to 25 u, melted the middle of the stack at 5000 K, held it at 3200 K for 4.5 ps, cooled it to 1400 K in 9 ps and then to 100 K, and relaxed it. r²SCAN at 500 eV (PAW, Γ point, dipole correction) then relaxed it for up to 12 steps, towards 0.12 eV/Å. Atoms tagged 0 stayed where the potentials put them, and those tagged 2 moved as one body. The undoped stacks' and crystalline oxides' values were calculated beforehand in the DFT code, with the same PAW files. A threshold shift is the vacuum step of a blank, which is the same stack with a layer of HfO₂, less this stack's.", "check_against_measurements": "This method missed its check: for six elements, differences between mean shifts were 0.32 V off, where 0.25 was allowed and predicting no change gives 0.44. That supports a large change's direction, and not its size. The other quantities are unchecked. No measured shift was compared for Po. Measured with Ti alone, in other stacks: about +0.25 V for 1 nm of its oxide (Maeng et al., Applied Physics Letters 96, 082905, 2010).", "limits": "There is no silicon channel, gate metal or fixed charge, and the layer was put at the interface by hand. The potentials have no explicit long-range electrostatics. PET-MAD's energies favour large dipoles more than r²SCAN's do, so it probably exaggerates differences between layers. The slab's free faces can set its gap. The melt's height is fixed by an assumed volume for each oxide, which the added thickness mostly repeats.", "note": "This is one small glass. Its step scatters from glass to glass by 0.6 to 1.2 V, depending on the layer, so only the mean of many is a prediction. A state's shares are as the DFT code divides it among the atoms, and another division would give other shares.", "zero_of_the_shifts": "The blank only adds HfO₂ to HfO₂, which should shift nothing, yet its vacuum step lies 0.26 ± 0.05 V from that of the stack with no layer, for an unknown cause. So the zero of these shifts is unsure by about that much, and those from the blank were mostly more negative than the measured ones.", "threshold_shift_of_all_cells_V": {"mean": -0.823, "standard_error": 0.069, "cells": 125, "mean_from_the_stack_with_no_layer": -0.55}, "r2SCAN": {"vacuum_step_hafnia_less_silica_eV": -1.005, "slab_gap_eV": 2.955, "highest_filled_state_shares": {"O": 0.95, "Si": 0.0, "Hf": 0.04, "Ti": 0.01, "Po": 0.01}, "lowest_empty_state_shares": {"O": 0.28, "Si": 0.01, "Hf": 0.02, "Ti": 0.53, "Po": 0.17}, "threshold_shift_V": -0.603, "largest_force_left_eV_per_angstrom": 0.053, "dopants": {"Po": {"effective_coordination_number": 3.54, "oxygen_bond_angstrom": 2.057, "share_of_its_oxygens_on_Si": 0.4, "share_of_its_oxygens_on_Hf": 0.47}, "Ti": {"effective_coordination_number": 4.87, "oxygen_bond_angstrom": 1.891, "share_of_its_oxygens_on_Si": 0.06, "share_of_its_oxygens_on_Hf": 0.76}}, "Si_O_Si_bridges": 44, "oxygens_on_one_Si": 8, "O_O_bonds": 0}, "structure_from_the_learned_potentials": {"cell_angstrom": [10.5, 10.5, 29.0], "elements": "O O O Si O Si O Si O O O Si Si O Si O Si O O Si O O O Si Si O O O Si Si O Si O Si O Si O Si O Si O O Si O Si O O O O Si O O O O O O O O O O Si O Si O Si O O O O O Si O Hf Hf O Hf O O O O O O Hf O Hf Hf O Hf O Hf O O O O O Hf Hf Hf O O Hf O Hf O O O O Hf Hf O O O Hf O O O Hf O O Hf O O O Hf O O O O O O Hf O Hf O O O Hf O O Hf O O Hf O O Ti Po O O O O Po Ti O O O O O Ti O O O Ti O O Po Po O", "tags": "111010011010001111101001000000111001010101100100101101010011110010001110222112122122121111221112111212121121212122121122212221212111212212121221111111111111111111111111", "positions_angstrom": [[2.486, 5.781, 9.954], [3.503, 1.966, 12.068], [4.384, 0.793, 9.873], [3.048, 6.274, 8.519], [5.589, 5.597, 9.637], [3.704, 4.766, 6.054], [3.866, 1.414, 7.564], [3.494, 0.87, 13.268], [7.33, 6.354, 17.978], [5.513, 8.206, 5.439], [6.406, 4.994, 12.04], [8.765, 9.824, 6.372], [5.03, 0.634, 8.381], [2.208, 0.648, 5.615], [2.048, 8.992, 11.705], [6.857, 10.343, 11.127], [5.62, 7.108, 9.073], [8.396, 8.258, 11.596], [8.429, 1.617, 9.934], [8.962, 6.721, 6.563], [3.775, 5.054, 12.111], [8.94, 5.704, 7.843], [10.147, 10.12, 5.527], [2.587, 5.989, 11.547], [7.987, 1.631, 8.358], [7.657, 6.452, 5.592], [0.04, 3.918, 9.0], [5.44, 9.821, 7.49], [5.764, 9.775, 5.883], [8.961, 4.293, 8.639], [2.7, 10.066, 12.705], [6.815, 8.752, 11.539], [0.712, 1.29, 9.228], [3.611, 1.467, 5.964], [2.461, 5.691, 5.451], [5.109, 4.926, 13.032], [8.666, 0.412, 7.562], [7.986, 0.968, 11.352], [1.766, 6.825, 7.698], [0.849, 10.166, 9.191], [6.324, 6.992, 7.636], [7.888, 4.356, 9.919], [3.948, 2.245, 10.536], [6.371, 1.542, 8.431], [6.106, 6.777, 6.031], [9.28, 0.206, 11.998], [8.414, 3.063, 7.709], [5.112, 5.533, 5.628], [2.027, 9.601, 10.18], [1.471, 6.856, 6.089], [6.21, 8.073, 10.188], [10.003, 9.464, 9.797], [4.819, 0.511, 5.287], [1.197, 5.535, 12.277], [8.879, 8.308, 6.968], [5.298, 3.189, 10.45], [3.632, 4.993, 7.674], [3.628, 3.132, 5.641], [2.829, 7.57, 11.832], [0.417, 2.811, 11.328], [9.668, 9.231, 11.386], [6.026, 8.523, 12.899], [1.202, 9.896, 6.034], [1.726, 8.403, 5.554], [6.331, 4.464, 10.489], [1.096, 9.805, 7.638], [4.09, 7.516, 8.717], [7.354, 10.024, 5.555], [7.457, 2.112, 12.386], [2.61, 2.934, 9.836], [0.975, 2.779, 9.793], [10.402, 6.494, 5.821], [4.183, 9.516, 23.279], [9.44, 9.511, 23.291], [5.329, 0.763, 23.713], [2.953, 9.738, 19.51], [1.718, 4.202, 20.018], [0.403, 2.511, 21.894], [0.84, 1.16, 16.292], [5.655, 6.015, 21.894], [5.326, 4.265, 23.708], [8.364, 5.869, 15.316], [4.179, 6.012, 23.278], [8.185, 2.511, 21.708], [5.645, 0.454, 18.198], [1.52, 0.763, 22.176], [6.953, 4.434, 20.076], [0.576, 7.63, 18.308], [10.104, 5.779, 18.25], [8.563, 5.962, 19.622], [0.406, 9.512, 21.896], [8.181, 6.014, 21.707], [6.182, 2.398, 18.36], [9.436, 4.175, 20.048], [4.186, 4.02, 19.35], [1.515, 7.761, 22.172], [5.899, 4.493, 18.297], [3.095, 2.277, 19.417], [4.748, 9.046, 18.844], [2.889, 0.767, 23.651], [5.664, 9.18, 14.834], [0.082, 7.757, 23.706], [3.044, 5.79, 19.565], [5.325, 7.763, 23.709], [4.856, 6.353, 18.834], [7.354, 0.691, 19.967], [8.143, 0.763, 23.669], [2.508, 10.215, 16.15], [4.18, 2.512, 23.281], [2.112, 6.186, 17.882], [2.928, 6.009, 21.689], [3.732, 8.966, 15.253], [1.517, 4.261, 22.174], [2.934, 9.524, 21.691], [2.047, 2.981, 17.709], [5.66, 9.516, 21.899], [8.066, 2.628, 19.514], [5.089, 4.66, 16.51], [2.886, 4.264, 23.647], [9.437, 2.508, 23.29], [0.4, 6.01, 21.89], [7.929, 3.932, 17.644], [8.14, 7.763, 23.664], [6.771, 4.263, 22.19], [0.082, 4.26, 23.708], [9.694, 2.139, 18.581], [2.933, 2.51, 21.69], [7.183, 9.393, 18.06], [2.886, 7.765, 23.641], [10.042, 9.827, 18.409], [8.446, 9.4, 19.618], [7.073, 7.781, 20.066], [9.435, 6.009, 23.29], [5.87, 7.707, 16.435], [8.139, 4.262, 23.664], [8.189, 9.52, 21.708], [0.29, 3.827, 18.512], [0.087, 0.76, 23.711], [1.963, 7.744, 20.019], [6.775, 0.764, 22.193], [8.298, 3.156, 14.768], [5.66, 2.513, 21.9], [6.77, 7.764, 22.191], [4.974, 6.085, 14.145], [9.668, 7.711, 19.836], [5.986, 7.784, 18.384], [9.741, 10.16, 16.347], [9.503, 7.972, 16.869], [0.736, 3.005, 14.03], [0.497, 8.675, 12.112], [2.034, 9.055, 17.816], [3.739, 5.962, 15.844], [8.762, 4.274, 16.08], [1.751, 0.81, 20.042], [5.176, 3.46, 13.763], [5.851, 0.265, 16.156], [2.638, 4.351, 15.3], [4.424, 0.846, 19.941], [1.58, 2.853, 15.785], [0.039, 3.878, 16.393], [2.858, 1.334, 14.706], [3.505, 0.696, 17.748], [7.877, 7.39, 16.18], [0.801, 9.264, 15.493], [7.734, 8.784, 15.068], [6.521, 2.034, 14.259], [10.31, 4.106, 12.732], [5.072, 0.467, 13.556]]}, "structure_after_r2SCAN": {"cell_angstrom": [10.5, 10.5, 29.0], "elements": "O O O Si O Si O Si O O O Si Si O Si O Si O O Si O O O Si Si O O O Si Si O Si O Si O Si O Si O Si O O Si O Si O O O O Si O O O O O O O O O O Si O Si O Si O O O O O Si O Hf Hf O Hf O O O O O O Hf O Hf Hf O Hf O Hf O O O O O Hf Hf Hf O O Hf O Hf O O O O Hf Hf O O O Hf O O O Hf O O Hf O O O Hf O O O O O O Hf O Hf O O O Hf O O Hf O O Hf O O Ti Po O O O O Po Ti O O O O O Ti O O O Ti O O Po Po O", "tags": "111010011010001111101001000000111001010101100100101101010011110010001110222112122122121111221112111212121121212122121122212221212111212212121221111111111111111111111111", "positions_angstrom": [[2.487, 5.788, 9.948], [3.627, 2.04, 12.033], [4.4, 0.808, 9.87], [3.048, 6.274, 8.519], [5.587, 5.617, 9.624], [3.704, 4.766, 6.054], [3.866, 1.414, 7.564], [3.765, 0.919, 13.183], [7.77, 6.469, 17.8], [5.513, 8.206, 5.439], [6.474, 5.021, 11.981], [8.765, 9.824, 6.372], [5.03, 0.634, 8.381], [2.208, 0.648, 5.615], [2.184, 9.077, 11.691], [6.958, 10.366, 11.039], [5.625, 7.121, 9.066], [8.531, 8.301, 11.537], [8.487, 1.655, 9.908], [8.962, 6.721, 6.563], [3.825, 5.118, 12.086], [8.94, 5.704, 7.843], [10.147, 10.12, 5.527], [2.616, 6.03, 11.536], [7.987, 1.631, 8.358], [7.657, 6.452, 5.592], [0.04, 3.918, 9.0], [5.44, 9.821, 7.49], [5.764, 9.775, 5.883], [8.961, 4.293, 8.639], [2.979, 10.094, 12.659], [6.955, 8.781, 11.453], [0.783, 1.327, 9.159], [3.611, 1.467, 5.964], [2.461, 5.691, 5.451], [5.18, 5.0, 12.972], [8.666, 0.412, 7.562], [8.053, 1.013, 11.328], [1.766, 6.825, 7.698], [0.926, 10.213, 9.182], [6.324, 6.992, 7.636], [7.91, 4.377, 9.906], [3.993, 2.291, 10.483], [6.371, 1.542, 8.431], [6.106, 6.777, 6.031], [9.332, 0.267, 12.01], [8.414, 3.063, 7.709], [5.112, 5.533, 5.628], [2.125, 9.679, 10.163], [1.471, 6.856, 6.089], [6.286, 8.082, 10.147], [10.097, 9.525, 9.814], [4.819, 0.511, 5.287], [1.229, 5.568, 12.258], [8.879, 8.308, 6.968], [5.347, 3.21, 10.377], [3.632, 4.993, 7.674], [3.628, 3.132, 5.641], [2.882, 7.614, 11.786], [0.459, 2.78, 11.302], [9.782, 9.315, 11.402], [6.217, 8.563, 12.841], [1.202, 9.896, 6.034], [1.726, 8.403, 5.554], [6.361, 4.487, 10.449], [1.096, 9.805, 7.638], [4.09, 7.516, 8.717], [7.354, 10.024, 5.555], [7.546, 2.162, 12.354], [2.645, 2.973, 9.816], [1.009, 2.801, 9.766], [10.402, 6.494, 5.821], [4.648, 9.627, 23.115], [9.905, 9.622, 23.127], [5.795, 0.874, 23.549], [3.418, 9.84, 19.383], [2.162, 4.31, 19.851], [0.869, 2.622, 21.73], [1.207, 1.254, 16.228], [6.121, 6.126, 21.73], [5.791, 4.377, 23.544], [8.818, 5.96, 15.13], [4.644, 6.124, 23.114], [8.651, 2.622, 21.544], [6.094, 0.576, 18.057], [1.986, 0.874, 22.012], [7.392, 4.565, 19.901], [0.993, 7.75, 18.176], [10.557, 5.893, 18.109], [9.004, 6.071, 19.464], [0.872, 9.624, 21.732], [8.646, 6.126, 21.543], [6.606, 2.518, 18.199], [9.87, 4.283, 19.886], [4.626, 4.138, 19.196], [1.981, 7.873, 22.008], [6.321, 4.617, 18.135], [3.534, 2.392, 19.24], [5.194, 9.172, 18.647], [3.355, 0.879, 23.487], [6.055, 9.274, 14.735], [0.548, 7.868, 23.542], [3.491, 5.896, 19.423], [5.791, 7.874, 23.545], [5.286, 6.485, 18.678], [7.781, 0.797, 19.791], [8.609, 0.874, 23.505], [2.89, 10.323, 16.066], [4.646, 2.624, 23.117], [2.557, 6.291, 17.731], [3.394, 6.12, 21.525], [4.143, 9.082, 15.221], [1.982, 4.372, 22.01], [3.4, 9.635, 21.527], [2.465, 3.094, 17.548], [6.126, 9.627, 21.735], [8.498, 2.74, 19.355], [5.411, 4.793, 16.39], [3.351, 4.375, 23.483], [9.903, 2.62, 23.126], [0.866, 6.121, 21.726], [8.335, 4.052, 17.496], [8.606, 7.875, 23.5], [7.236, 4.375, 22.026], [0.548, 4.371, 23.544], [10.106, 2.241, 18.408], [3.398, 2.622, 21.526], [7.634, 9.519, 17.88], [3.352, 7.876, 23.477], [10.477, 9.94, 18.27], [8.87, 9.508, 19.463], [7.514, 7.896, 19.886], [9.9, 6.12, 23.126], [6.332, 7.82, 16.268], [8.605, 4.373, 23.5], [8.655, 9.632, 21.544], [0.716, 3.939, 18.361], [0.552, 0.871, 23.547], [2.416, 7.846, 19.863], [7.24, 0.875, 22.029], [8.584, 3.202, 14.664], [6.125, 2.624, 21.736], [7.236, 7.875, 22.027], [5.153, 6.204, 14.034], [10.102, 7.826, 19.687], [6.443, 7.892, 18.212], [10.168, 10.272, 16.244], [9.91, 8.074, 16.736], [1.035, 2.992, 13.914], [0.633, 8.864, 12.158], [2.453, 9.171, 17.708], [4.011, 6.052, 15.759], [9.14, 4.348, 15.923], [2.218, 0.919, 19.87], [5.261, 3.555, 13.726], [6.328, 0.451, 15.961], [2.926, 4.483, 15.165], [4.879, 0.955, 19.772], [1.942, 2.928, 15.629], [0.405, 3.958, 16.257], [3.201, 1.424, 14.631], [3.96, 0.833, 17.584], [8.324, 7.5, 15.976], [1.202, 9.372, 15.361], [8.16, 8.906, 14.875], [6.655, 2.191, 14.232], [10.448, 4.062, 12.725], [5.36, 0.576, 13.461]]}, "run_times": ["melt and quench of 2 cells with the learned potential PET-MAD, 64 runs (168 atoms): 2,137 to 4,847 s each on 4 vCPUs (AMD EPYC, Intel Xeon).", "r²SCAN relaxation, 127 runs (168 atoms): 443 to 2,405 s each on 16 vCPUs (AMD EPYC, Intel Xeon).", "HSE06 single point, 4 runs (168 atoms): 873 to 1,854 s each on 16 vCPUs (AMD EPYC, Intel Xeon)."]}